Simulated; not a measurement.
{"formula": "Na2TcI8", "space_group": "C2/m", "property": "effective masses", "method": {"name": "r²SCAN+rVV10 without spin–orbit coupling or phonons, as the bare bands' conductivity masses, averaged over each edge's carriers at 300 K", "program": "The DFT code and BoltzTraP2 26.3.1"}, "notes": ["A carrier's mass is the harmonic mean over directions.", "The distance to the next band is the least at one k-point, among the states within 0.1 eV of the edge.", "The masses are averaged over magnetic domains.", "Spin–orbit coupling on its heavy atoms can change the masses markedly.", "The moments are held in their order, which a real crystal may have lost at 300 K. Another order, even of nearly the same energy, can halve or double a heavy mass.", "The remaining notes are on the crystal's structure and ground state.", "Without a U, the gap in r²SCAN+rVV10 of a compound with moments on an open d shell can be several times too narrow.", "r²SCAN+rVV10 can choose the wrong magnetic order, or give one to a crystal that really has none."], "caution": "Some of these results are doubtful; see the notes after them.", "structure": {"cell": {"a": 12.406, "b": 11.871, "c": 7.732, "beta": 124.87}, "sites": [["Na", "4i", 0.1699, 0, 0.6197], ["Tc", "2a", 0, 0, 0], ["I", "4i", 0.2662, 0, 0.3112], ["I", "4i", 0.4236, 0, 0.0806], ["I", "8j", 0.0342, 0.1632, 0.7854]], "relaxed_in": "r²SCAN+rVV10", "starting_structure": "a calculated one from the Alexandria database"}, "values": {"electron_mass_mₑ": 13, "electron_masses_by_direction_mₑ": {"at 16° from a": 6.7, "along b": 24, "at 16° from the normal to the ab plane": 27}, "electron_mass_within_layers_mₑ": 11, "electron_density_of_states_mass_mₑ": 8.6, "effective_density_of_conduction_states_at_300_K_per_cm3": 6.3e+20, "distance_to_the_next_conduction_band_of_its_spin_eV": 0.11, "hole_mass_mₑ": 0.93, "hole_masses_by_direction_mₑ": {"along b": 0.56, "at 4° from c": 0.78, "at 4° from the normal to the bc plane": 5.8}, "hole_mass_within_layers_mₑ": 1.4, "hole_density_of_states_mass_mₑ": 1.3, "effective_density_of_valence_states_at_300_K_per_cm3": 3.7e+19, "distance_to_the_next_valence_band_of_its_spin_eV": 0.37}, "ground_state": {"method": "r²SCAN+rVV10", "program": "dft", "energy_above_hull_meV_per_atom": 82, "magnetic_order": "antiferromagnetic"}, "notes_on_the_results": {"notes": ["The gap of these bands, 0.93 eV, is well under HSE06's, 1.61, so their edges may be other states than the real ones, or have other shapes.", "The magnetic cell is twice as large as the crystal's primitive cell. That folds the bands, so the next band can be the same one, brought from another wavevector."], "on_the_method": {"known_error": "We have no test on magnets or on bands as narrow as its electrons', whose masses depend strongly on the functional, and whose real carriers often hop as small polarons."}}, "run_times": {"this_property": ["r²SCAN+rVV10 single point with band energies, 5 runs (22 atoms, 48 k-points, spin-polarised): from 1.8 min (bands at 265 k-points) to 2.5 min (bands at 320 k-points) on 16 vCPUs, summing to 11 min.", "BoltzTraP2, band interpolation and Boltzmann transport (22 atoms, 14 bands, 554 irreducible k-points): 4 s on 4 vCPUs (AMD EPYC).", "Together these used 2.9 vCPU-hours."]}}